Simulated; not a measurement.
{"formula": "Pd8PtBi2", "space_group": "Immm", "property": "Bader charges", "method": {"name": "r²SCAN, with Bader's analysis of the density", "program": "our DFT code", "known_error": "In our tests on over 100 crystals, our DFT code's and VASP's mean charges of an element differed by 0.01 e in the median, and by about 0.3 e at most, in perchlorates, where our DFT code's match a calculation with all the electrons."}, "notes": ["A Bader charge is not an oxidation state: in a salt it's usually smaller, and in an alloy it also counts how the atoms share the space.", "Our own script averages the atoms' charges, and gives any maximum of the density on a bond between two like atoms of a non-metal or metalloid to those atoms.", "Electrons between the atoms, as in an electride, count as an atom's unless the density has a maximum there.", "The values leave out spin–orbit coupling."], "values": {"mean_charges_e": {"Pd": -0.13, "Pt": -0.28, "Bi": 0.67}, "mean_basin_volumes_Å3": {"Pd": 16.5, "Pt": 17.5, "Bi": 20.3}}, "structure": {"cell": {"a": 4.082, "b": 7.952, "c": 11.7}, "sites": [["Pd", "4g", 0, 0.2464, 0], ["Pd", "4i", 0, 0, 0.1654], ["Pd", "8l", 0, 0.2483, 0.3396], ["Pt", "2b", 0, 0.5, 0.5], ["Bi", "4j", 0.5, 0, 0.3378]], "relaxed_in": "r²SCAN", "starting_structure": "a calculated one from the Alexandria database"}, "ground_state": {"method": "r²SCAN", "program": "our DFT code", "energy_above_hull_meV_per_atom": 21, "magnetic_order": "none"}, "run_times": {"this_property": ["Our DFT code, r²SCAN single point with Bader charges (11 atoms, 540 k-points): 13 s on 16 vCPUs (AMD EPYC)."]}}